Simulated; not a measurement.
{"formula": "SrCaMgAs2", "space_group": "Cmc2_1", "property": "pair of antisites", "of": {"defect": "Ca and Sr on each other's sites", "charge": 0}, "method": {"name": "r²SCAN+rVV10 supercell, relaxed in a fixed cell", "program": "dft", "known_error": "It wasn't checked against measurement; in our tests larger cells changed it by up to 0.52 eV, and may change it by more where the two atoms aren't neighbours or leave their sites."}, "notes": ["Two nearby atoms of unlike elements, from among As, Ca, Mg and Sr, were exchanged in a supercell of 60 atoms that repeats every 12.9 Å, and all atoms were relaxed in the fixed cell.", "Only the neutral defect was calculated, though in a crystal with a gap a charged one may cost less.", "An element's sites are numbered in the order in which the structure lists them.", "The remaining notes are on the crystal's structure and ground state.", "The gap in r²SCAN+rVV10 is typically 20 to 30% too narrow, by our tests."], "values": {"energy_to_exchange_two_nearby_atoms_eV": 0.46}, "structure": {"cell": {"a": 4.376, "b": 16.999, "c": 7.066}, "sites": [["Sr", "4a", 0, 0.1994, 0], ["Ca", "4a", 0, 0.0282, 0.309], ["Mg", "4a", 0, 0.404, 0.1455], ["As", "4a", 0, 0.1695, 0.5476], ["As", "4a", 0, 0.4419, 0.519]], "relaxed_in": "r²SCAN+rVV10", "starting_structure": "a calculated one, made by putting other elements into a structure from the Materials Project or the Crystallography Open Database and relaxing it with the learned potential PET-OMat"}, "ground_state": {"method": "r²SCAN+rVV10", "program": "dft", "energy_above_hull_meV_per_atom": 0, "magnetic_order": "none"}, "notes_on_the_results": {"notes": ["The cheapest pair that stays exchanged is Ca–Sr (3.64 Å), whose exchange takes 0.46 eV.", "The mean distance to the atoms that were nearest to each site goes from 3.08 to 3.15 Å with Sr on Ca's site (2 Mg and 5 As, which end at 3.00 to 3.32 Å) and from 3.20 to 3.14 Å with Ca on Sr's site (5 As, which end at 3.04 to 3.26 Å).", "The crystal's gap in r²SCAN+rVV10 is 1.27 eV, and the swap leaves no level deep in it, and no free electrons or holes.", "A learned potential (PET-OMat) gave DFT its first guesses, and found no other low minimum by pushing the atoms around this pair, leaving aside any in which it goes back. Also relaxed: Ca–Sr (4.10 Å), 0.01 eV higher; Ca–Mg (3.43 Å), 0.83 eV higher; Ca–Mg (3.25 Å), 0.85 eV higher; As1–Mg (4.90 Å), 6.76 eV higher; As1–Ca (2.93 Å), 7.20 eV higher. As1–Mg (2.61 Å), As2–Ca (3.02 Å), As1–Sr (3.14 Å), As2–Sr (3.25 Å), As1–Sr (3.24 Å), As2–Sr (5.34 Å) and As1–Sr (3.90 Å) don't count, since on relaxing one of the two atoms goes back to its own site. Further pairs were relaxed only with that potential, which puts Mg–Sr (3.63 Å), Mg–Sr (3.76 Å), As2–Mg (2.77 Å) and 7 more higher, though it can misrank them."]}, "run_times": {"this_property": ["The learned potential PET-OMat, relaxations of a supercell with an antisite pair, 2 runs (60 atoms): 50 s (8 defect positions) and 51 s (15 defect positions) on 16 vCPUs (Intel Xeon).", "r²SCAN+rVV10 relaxation in a fixed cell, 16 runs (60 atoms, 4 k-points): from 17 s (4 steps) to 4.5 min (30 steps) on 16 vCPUs, summing to 23 min.", "r²SCAN+rVV10 single point, 29 runs (60 atoms): from 21 s (4 k-points, spin-polarised) to 2.9 min (16 k-points, spin-polarised) on 16 vCPUs, summing to 23 min.", "r²SCAN+rVV10 single point, 2 runs (10 atoms): 10 s (24 k-points) and 18 s (96 k-points) on 4 vCPUs (Intel Xeon).", "Together these used 13 vCPU-hours.", "Its runs, timed or not, include those on the perfect crystal."]}}